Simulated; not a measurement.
{"formula": "WMo5Rh6", "space_group": "Cmmm", "property": "electric field gradients and quadrupole couplings", "method": {"name": "r²SCAN", "program": "dft", "known_error": "In our tests on 74 crystals, 83 quadrupole couplings of various elements lay typically 10% from the measured ones, and within 25% four times in five, though small ones can be far off."}, "notes": ["The gradients are for atoms at rest. Vzz is the tensor's principal value of largest size. A coupling is the size of eQVzz/h, for the isotope's tabulated quadrupole moment Q (Stone, IAEA, INDC(NDS)-0833, 2021). A site's number counts its element's sites in the structure's order.", "Spin–orbit coupling is left out, which can move the gradients at and beside W. In our tests it moved some heavy elements' by next to nothing, and Bi's in Bi₂Se₃ by over half.", "We haven't compared a gradient at W with measurement, so the known error doesn't cover it."], "caution": "Some of these results are doubtful; see the notes after them.", "structure": {"cell": {"a": 3.859, "b": 11.579, "c": 7.794}, "sites": [["W", "2a", 0, 0, 0], ["Mo", "2d", 0, 0, 0.5], ["Mo", "4i", 0, 0.3327, 0], ["Mo", "4j", 0, 0.3335, 0.5], ["Rh", "4l", 0, 0.5, 0.2489], ["Rh", "8n", 0, 0.1665, 0.2496]], "relaxed_in": "r²SCAN", "starting_structure": "a calculated one from the Alexandria database"}, "values": {"sites": {"W": {"Vzz_1e21_V_per_m2": 3.66, "asymmetry": 0.22}, "Mo1": {"Vzz_1e21_V_per_m2": 1.71, "asymmetry": 0.14, "Vzz_axis": "along c", "isotope": "95Mo", "quadrupole_coupling_size_MHz": 0.91, "highest_NQR_line_MHz": 0.272}, "Mo2": {"Vzz_1e21_V_per_m2": 1.7, "asymmetry": 0.08, "Vzz_axis": "along c", "isotope": "95Mo", "quadrupole_coupling_size_MHz": 0.903, "highest_NQR_line_MHz": 0.27}, "Mo3": {"Vzz_1e21_V_per_m2": 1.44, "asymmetry": 0.09, "Vzz_axis": "along c", "isotope": "95Mo", "quadrupole_coupling_size_MHz": 0.764, "highest_NQR_line_MHz": 0.229}, "Rh1": {"Vzz_1e21_V_per_m2": null}, "Rh2": {"Vzz_1e21_V_per_m2": null}}}, "ground_state": {"method": "r²SCAN", "program": "dft", "energy_above_hull_meV_per_atom": 16, "magnetic_order": "none"}, "notes_on_the_results": {"notes": ["In 10²¹ V/m², Vzz comes out as −0.29 (asymmetry 0.35) at Rh1 and +0.4 (asymmetry 0.21) at Rh2. That isn't given as a value, since it changes much with the k-points.", "At Mo1, a coarser mesh of k-points changes the gradient by 9%.", "At Mo2, a coarser mesh of k-points changes the gradient by 13%.", "At Mo3, a coarser mesh of k-points changes the gradient by 10%.", "By Löwdin's projections, Mo1's d orbitals hold 5.22 electrons, and dxy + dx²−y² − (dxz + dyz)/2 − dz² is +0.18, with z along the axis of Vzz; Mo2's d orbitals hold 5.23 electrons, and dxy + dx²−y² − (dxz + dyz)/2 − dz² is +0.18, with z along the axis of Vzz; Mo3's d orbitals hold 5.22 electrons, and dxy + dx²−y² − (dxz + dyz)/2 − dz² is +0.17, with z along the axis of Vzz. These counts move charge from anions to cations, so they compare only between sites with like neighbours, and to about 0.03 electron. A positive imbalance makes Vzz more positive, but uneven p orbitals, which aren't counted, often outweigh it.", "At W, a coarser mesh of k-points may change the gradient by up to a quarter, or by 0.04 × 10²¹ V/m² where it is small."]}, "run_times": {"this_property": ["r²SCAN single point with electric field gradients, 2 runs (12 atoms): 10 s (540 k-points) and 15 s (1,080 k-points) on 16 vCPUs (AMD EPYC).", "r²SCAN single point (12 atoms, 540 k-points): 25 s on 16 vCPUs (Intel Xeon).", "Together these used 13 vCPU-minutes."]}}